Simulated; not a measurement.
{"material": "A free film of brookite (Pbca) TiO2 with (111) faces, 4 layers of cations thick, at its crystal's own lattice, bare", "series": ["A free film of TiO2, about 1.5 nm thick, at its crystal's own lattice, bare. What changes is the phase and its face.", "A free film of brookite (Pbca) TiO2 with (111) faces, at its crystal's own lattice, bare. What changes is the thickness.", "A free film of brookite (Pbca) TiO2 with (111) faces, 4 layers of cations thick, at its crystal's own lattice, with both faces ended alike. What changes is the ending."], "method": "Plane-wave PAW DFT in VASP 6.6.1, with static nuclei and a 600 eV cutoff, on a neutral periodic film of Ti32O64 with 14 Å of vacuum and a dipole correction. It was cut from the crystal's r²SCAN+rVV10 structure (indexed on a cell of 9.167, 5.441 and 5.123 Å at 90.0°, 90.0° and 90.0°), with a face of 7.474 × 10.501 Å at 109.5°. Energies are on a 2×1 k-mesh that is shifted off Γ. Levels are on a 2×2 one with Γ, which can miss a band's edge, and so are HSE06's energies, as differences from r²SCAN+rVV10's. One-shot HSE06 is HSE06's energy and levels on r²SCAN+rVV10's orbitals, without self-consistency. There is no vibrational energy, substrate or electrode. The learned potential PET-MAD, with an electrostatic term of ours, relaxed 3279 arrangements of a face on 4 cuts of the crystal, with the inside held, and then 44 whole films. With its steps, r²SCAN+rVV10 relaxed 2 structures, and this is the lowest that keeps the phase. The others ended +0.30 eV from it. No larger cell was searched, and no other phase unless the film fell into it. Every atom was free, with no symmetry. The other functionals' values are single points on that structure and on its crystal's. By our own marks, a film keeps its phase if at most a twentieth of its middle layers' bonds break, as few are new, and as vectors they lie within 0.35 Å of the crystal's on average. A bond that moves by over 1.2 Å counts as broken.", "known_errors": ["r²SCAN+rVV10's bare surface energies, as means over Wulff shapes, against 17 measured on oxides, nearly all by calorimetry on powders: 28% off on average (our mark is 25%), and 7 are too large in size; the changes between them are 79% off (mark 50%), and 37 of 49 go the right way. This missed our marks. The measurements disagree too: monoclinic ZrO2 has 3.45 J/m² by its heat of solution (Radha et al., 2009), and 1.93 by that of adsorbing water (Drazin and Castro, 2015).", "r²SCAN+rVV10's shifts of the outer atoms, against 18 from diffraction on TiO2, Al2O3, MgO and ZnO: 64% off on average (our mark is 40%), and 12 are too large in size; 16 of 18 have the right sign. This missed our marks.", "The crystals' ionisation energies in HSE06, one-shot or self-consistent, against 9 from photoemission on oxides and GaN: 7% off on average (our mark is 10%), and 3 are too large in size; the changes between them are 71% off (mark 50%), and 24 of 27 go the right way. This missed our marks.", "A search with twice the effort, from another seed, found a lower form, by over 0.02 J/m², in 0 of 40 bare films that keep their phase. The largest gain was 0.00 J/m², or 0% of their mean surface energy.", "The records give the forms so found, but a film with no such start may have missed as much.", "In PBEsol, Quantum ESPRESSO's energies for each area differ from VASP's by 1.1% on average, in 82 of our bare films.", "On average over the 83 of our bare TiO2 films that had both, one-shot HSE06 differs from self-consistent HSE06 by 1.2% in the energy for each area, -0.04 eV (-0.4%) in the ionisation energy and +0.40 eV (+10.1%) in the gap.", "All these functionals put the anatase, brookite and α-PbO₂-type crystals under rutile, but calorimetry has the first two 27 and 7 meV per cation over it (Ranade et al., 2002), so comparisons of TiO2's phases are biased against rutile."], "thickness_at_the_crystal's_density_nm": 1.38, "r²SCAN+rVV10_phase": "Of the 126 bonds that its middle has as cut, it has broken 0, and it has made 0 new. As vectors they lie 0.12 Å from the crystal's. The coordination there is 5.6. So it keeps its phase.", "energies": {"about": "The film's energy over that of its crystal, for the area of its two faces, so it's their mean.", "surface_energy_J_per_m2": {"r²SCAN+rVV10": 1.216, "r²SCAN": 0.997, "PBEsol": 0.892, "LDA": 1.117, "one-shot HSE06": 0.866, "spread_as_percent_of_the_main_value": 29}, "the_compound's_usual_phase": "rutile (P4₂/mnm)", "the_film's_energy_over_that_phase's_crystal_meV_per_cation": {"r²SCAN+rVV10": 335.0, "r²SCAN": 259.0, "PBEsol": 215.3, "LDA": 290.7, "one-shot HSE06": 207.2}, "its_own_crystal's_part_of_that_meV_per_cation": {"r²SCAN+rVV10": -15.8, "r²SCAN": -28.7, "PBEsol": -41.9, "LDA": -31.7, "one-shot HSE06": -42.7}}, "r²SCAN+rVV10_stress": {"about": "The film's stress beyond its crystal's, as the mean of its two faces. It's positive where a face would shrink, and x is along the cell's first axis.", "surface_stress_N_per_m": {"xx": 0.75, "yy": -0.31, "xy": 0.23}}, "levels_eV": {"the_top's_vacuum_over_the_bottom's": {"r²SCAN+rVV10": 0.0, "r²SCAN": 0.0, "PBEsol": 0.0, "LDA": 0.0}, "about_the_edges": "Against the vacuum beside each face. The film's own edges are its last filled and first empty levels, wherever in the film they lie. The crystal's edges are those of the bulk, placed by the mean potential at the middle layers' cations, so they leave out surface states and confinement.", "the_film's_own_edges": {"r²SCAN+rVV10": {"top": {"ionisation_energy": 7.61, "electron_affinity": 4.73}, "bottom": {"ionisation_energy": 7.61, "electron_affinity": 4.73}, "gap": 2.88}, "one-shot HSE06": {"top": {"ionisation_energy": 8.3, "electron_affinity": 3.89}, "bottom": {"ionisation_energy": 8.31, "electron_affinity": 3.89}, "gap": 4.42}}, "the_crystal's_edges": {"r²SCAN+rVV10": {"top": {"ionisation_energy": 7.57, "electron_affinity": 4.84}, "bottom": {"ionisation_energy": 7.57, "electron_affinity": 4.85}, "gap": 2.73}, "one-shot HSE06": {"top": {"ionisation_energy": 8.25, "electron_affinity": 4.02}, "bottom": {"ionisation_energy": 8.25, "electron_affinity": 4.02}, "gap": 4.23}}}, "r²SCAN+rVV10_structure": {"about": "Coordinations are Hoppe's effective ones, with their weighted bond lengths. An anion's charge is Bader's, with its hydrogens'. A face's anions are those down to 1.2 Å under its outer layer of cations. As cut, each layer has cations at more than one height, and the spacings are between the layers' mean heights, not between single planes.", "space_group_within_0.05_A": "P-1", "its_cut_leaves_two_like_faces": true, "the_crystal": {"coordination": 5.8, "bond_A": 1.943, "bader_charge_e": 2.35, "anions": ["16 O on 3 cations at 1.96 Å, -1.18 e"]}, "layers_of_cations_from_the_top": {"coordination": [4.9, 5.6, 5.6, 4.9], "bond_A": [1.899, 1.94, 1.94, 1.899], "bader_charge_e": [2.29, 2.34, 2.34, 2.29]}, "spacings_between_them_A": [3.443, 3.477, 3.443], "their_changes_from_the_crystal's_percent": [-0.3, 0.6, -0.3], "each_face's_anions_and_any_foreign_ones_inside": {"top": ["5 O on 2 cations at 1.83 Å, -1.06 e", "9 O on 3 cations at 1.98 Å, -1.19 e"], "bottom": ["5 O on 2 cations at 1.83 Å, -1.06 e", "9 O on 3 cations at 1.98 Å, -1.19 e"]}, "cell_A": [[7.474, 0.0, 0.0], [-3.512, 9.897, 0.0], [0.0, 0.0, 28.4]], "fractional_positions": {"O": "0.9314 0.5122 0.7533; 0.2534 0.4041 0.7259; 0.2916 0.6876 0.7255; 0.7919 0.1680 0.7231; 0.6167 0.8975 0.7070; 0.6030 0.3731 0.6999; 0.1174 0.1210 0.6986; 0.6338 0.6586 0.6914; 0.4425 0.1355 0.6802; 0.9339 0.6094 0.6730; 0.9556 0.8856 0.6710; 0.9637 0.3720 0.6605; 0.2668 0.5762 0.6466; 0.3078 0.8586 0.6442; 0.7727 0.0964 0.6393; 0.3223 0.3360 0.6310; 0.6283 0.7864 0.6135; 0.6471 0.2706 0.6023; 0.1939 0.0397 0.6015; 0.6923 0.5493 0.6003; 0.9896 0.7569 0.5851; 0.0167 0.2435 0.5736; 0.5127 0.9904 0.5671; 0.0210 0.5116 0.5656; 0.3380 0.4802 0.5585; 0.8475 0.9985 0.5546; 0.3398 0.7460 0.5467; 0.3677 0.2377 0.5356; 0.6627 0.4382 0.5217; 0.7055 0.7145 0.5201; 0.1700 0.9557 0.5184; 0.7337 0.2036 0.5086; 0.0265 0.6439 0.4914; 0.5902 0.8919 0.4816; 0.0546 0.1329 0.4799; 0.0973 0.4093 0.4783; 0.3924 0.6098 0.4644; 0.4203 0.1014 0.4532; 0.9127 0.8489 0.4454; 0.4221 0.3673 0.4415; 0.7390 0.3358 0.4343; 0.2474 0.8570 0.4329; 0.7434 0.6040 0.4264; 0.7705 0.0905 0.4149; 0.0679 0.2981 0.3997; 0.5662 0.8078 0.3984; 0.1128 0.5767 0.3976; 0.1317 0.0609 0.3864; 0.4376 0.5114 0.3690; 0.9874 0.7511 0.3607; 0.4521 0.9887 0.3558; 0.4932 0.2711 0.3534; 0.7961 0.4754 0.3395; 0.8044 0.9619 0.3289; 0.8261 0.2381 0.3270; 0.3174 0.7119 0.3197; 0.1262 0.1888 0.3086; 0.6426 0.7263 0.3014; 0.1569 0.4743 0.3001; 0.1432 0.9500 0.2930; 0.9681 0.6794 0.2769; 0.4684 0.1598 0.2744; 0.5062 0.4431 0.2741; 0.8284 0.3351 0.2467", "Ti": "0.7530 0.5435 0.7162; 0.1248 0.5229 0.7097; 0.8370 0.0260 0.6920; 0.3232 0.2831 0.6919; 0.4474 0.7540 0.6761; 0.7142 0.2402 0.6739; 0.2229 0.9972 0.6615; 0.8240 0.7250 0.6381; 0.1350 0.4316 0.6106; 0.5167 0.3896 0.5800; 0.7379 0.1451 0.5716; 0.2430 0.8795 0.5686; 0.6256 0.8514 0.5519; 0.1122 0.1190 0.5463; 0.8469 0.5991 0.5425; 0.2303 0.5698 0.5183; 0.5299 0.2777 0.4817; 0.9132 0.2483 0.4575; 0.6480 0.7285 0.4537; 0.1346 0.9961 0.4481; 0.5171 0.9680 0.4314; 0.0222 0.7024 0.4284; 0.2433 0.4579 0.4200; 0.6249 0.4158 0.3894; 0.9361 0.1225 0.3618; 0.5371 0.8501 0.3385; 0.0458 0.6073 0.3261; 0.3126 0.0934 0.3239; 0.4367 0.5643 0.3081; 0.9230 0.8215 0.3079; 0.6351 0.3245 0.2903; 0.0068 0.3039 0.2838"}}, "run_times": ["a crystal's r²SCAN+rVV10 relaxation in VASP, with steps from PET-MAD, 2 runs (12 to 24 atoms): 394 to 976 s each on 16 vCPUs (AMD EPYC, Intel Xeon).", "a search of the faces with the learned potential PET-MAD, 3 runs (96 atoms): 672 to 3,429 s each on 16 vCPUs (AMD EPYC, Intel Xeon).", "a film's r²SCAN+rVV10 relaxation in VASP, with steps from PET-MAD, 2 runs (96 atoms): 1,899 to 2,454 s each on 32 vCPUs (AMD EPYC).", "relaxations with the learned potential PET-MAD (96 atoms): 28 s on 8 vCPUs (AMD EPYC).", "a film's single points in VASP, in r²SCAN+rVV10, r²SCAN, PBEsol and the LDA, with Bader's charges by critic2 (96 atoms): 4,672 s on 32 vCPUs (Intel Xeon).", "a film's one-shot HSE06 single point in VASP, after one in r²SCAN+rVV10 (96 atoms): 3,338 s on 32 vCPUs (AMD EPYC).", "a crystal's single points in VASP, in r²SCAN+rVV10, r²SCAN, PBEsol and the LDA, with Bader's charges by critic2, 2 runs (24 atoms): 380 to 640 s each on 16 vCPUs (AMD EPYC, Intel Xeon).", "a crystal's one-shot HSE06 single point in VASP, after one in r²SCAN+rVV10, 2 runs (24 atoms): 318 to 846 s each on 16 vCPUs (AMD EPYC).", "a crystal's r²SCAN+rVV10 relaxation in VASP, with steps from PET-MAD, 2 runs (6 atoms): 218 to 370 s each on 8 vCPUs (AMD EPYC, Intel Xeon).", "a crystal's single points in VASP, in r²SCAN+rVV10, r²SCAN, PBEsol and the LDA, with Bader's charges by critic2 (6 atoms): 170 s on 8 vCPUs (AMD EPYC).", "a crystal's one-shot HSE06 single point in VASP, after one in r²SCAN+rVV10 (6 atoms): 351 s on 8 vCPUs (AMD EPYC)."]}